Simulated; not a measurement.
{"formula": "EuRhO3", "space_group": "Pnma", "property": "band gap and magnetic moments under pressure", "method": {"name": "r²SCAN, from cells of slightly less and more volume with the shape and atoms relaxed, at 0 K", "program": "dft", "known_error": "In our tests of r²SCAN on nine mostly stiff crystals without moments, the gap's dE/d ln V was on average 1.0 eV from the measured one and its dE/dP 7 meV per GPa, though a soft crystal's error per GPa can be many times that, and those tests say nothing of a magnet's slopes."}, "notes": ["The remaining notes are on the crystal's structure and ground state.", "r²SCAN puts Eu's filled 4f levels too high, which narrows the gap of a compound of divalent Eu or closes it, and its volume can be 5% too small. It also binds trivalent Eu too weakly, by about 0.6 eV for each Eu atom beyond its usual error, in our test against measurement.", "Beside the open 4f shell of trivalent Ce, Eu or Yb, the gap in r²SCAN usually opens at the 4f levels, and was 4 to 8 times too narrow in our tests on five oxides.", "r²SCAN can choose the wrong magnetic order, or give one to a crystal that really has none."], "caution": "Some of these results are doubtful; see the notes after them.", "values": {"gap_slope_with_pressure_meV_per_GPa": 1.5, "gap_slope_with_log_volume_eV": -0.29, "least_direct_gap_slope_with_log_volume_eV": -0.36, "log_moment_slope_with_log_volume": 0.17, "hydrostatic_bulk_modulus_GPa": 194}, "structure": {"cell": {"a": 5.745, "b": 7.695, "c": 5.363}, "sites": [["Eu", "4c", 0.0771, 0.25, 0.4754], ["Rh", "4a", 0, 0, 0], ["O", "4c", 0.4645, 0.25, 0.6126], ["O", "8d", 0.1954, 0.5546, 0.6869]], "relaxed_in": "r²SCAN", "starting_structure": "a measured one from the Crystallography Open Database"}, "ground_state": {"method": "r²SCAN", "program": "dft", "energy_above_hull_meV_per_atom": 0, "band_gap_eV": 0.08, "magnetic_order": "ferromagnetic", "kind_of_order_is_decided_in_this_method": false}, "notes_on_the_results": {"notes": ["With 1% less and more volume (steps of 0.01 in ln V), and the shape and atoms relaxed, in the same magnetic order, the pressure changes by +1.98 and −1.90 GPa, which is a bulk modulus of 194 GPa. Each 1% of volume changes a by 0.20%, b by 0.34% and c by 0.46%.", "The r²SCAN gap changes by +3 meV when squeezed and by −3 meV when stretched, so dE/d ln V is −0.29 eV and dE/dP is 1.5 meV per GPa.", "The least direct gap changes by +4 meV when squeezed and by −3 meV when stretched, so its dE/d ln V is −0.36 eV and its dE/dP is 1.8 meV per GPa.", "The integral of the spin density's size, which is 1.32 μB per atom, changes by −0.17% when squeezed and by +0.17% when stretched, so d ln m/d ln V is 0.17. The net moment doesn't change.", "A slope of under 1 eV in the volume is within the method's error, so even its sign is unsure.", "The remaining notes are on the crystal's structure and ground state.", "Learned potentials relaxed some other structures of this formula and put them higher, and DFT didn't calculate them, so one may still be lower.", "Its Eu has a moment of about 6 μB, which marks it as trivalent, or nearly so. The real trivalent ion has no moment in its ground state, since its orbital moment, which is left out here, cancels its spin. r²SCAN also puts its one empty majority-spin 4f level at or just above the Fermi level, which closes any real gap or makes it far too narrow.", "The magnetic order is undecided, since an order that lay near or below parallel spins in rougher runs has no final run on this structure.", "A distortion to a lower symmetry shifts atoms by up to 0.04 Å, which is averaged out in the structure that is given."]}, "run_times": {"this_property": ["r²SCAN relaxation in a fixed cell, 6 runs (20 atoms, 392 k-points, spin-polarised): from 66 s (1 step) to 3.4 min (5 steps) on 16 vCPUs (AMD EPYC), summing to 13 min.", "r²SCAN single point with band energies, 3 runs (20 atoms, 392 k-points, bands at 182 k-points, spin-polarised): 93 s to 1.8 min each on 16 vCPUs (AMD EPYC), summing to 5.0 min.", "Together these used 4.9 vCPU-hours."]}}